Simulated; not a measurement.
{"formula": "Sc4InN2S", "space_group": "P-6m2", "property": "electric field gradients and quadrupole couplings", "method": {"name": "r²SCAN", "program": "dft", "known_error": "In our tests on 74 crystals, 83 quadrupole couplings of various elements lay typically 10% from the measured ones, and within 25% four times in five, though small ones can be far off."}, "notes": ["The gradients are for atoms at rest. Vzz is the tensor's principal value of largest size. A coupling is the size of eQVzz/h, for the isotope's tabulated quadrupole moment Q (Stone, IAEA, INDC(NDS)-0833, 2021). A site's number counts its element's sites in the structure's order.", "Spin–orbit coupling is left out, which can move the gradients at and beside In. In our tests it moved some heavy elements' by next to nothing, and Bi's in Bi₂Se₃ by over half."], "caution": "Some of these results are doubtful; see the notes after them.", "values": {"sites": {"Sc1": {"Vzz_1e21_V_per_m2": -0.17, "asymmetry": 0.0, "isotope": "45Sc", "quadrupole_coupling_size_MHz": 0.915, "highest_NQR_line_MHz": 0.196}, "Sc2": {"Vzz_1e21_V_per_m2": 1.23, "asymmetry": 0.0, "isotope": "45Sc", "quadrupole_coupling_size_MHz": 6.54, "highest_NQR_line_MHz": 1.4}, "In": {"Vzz_1e21_V_per_m2": -28.2, "asymmetry": 0.0, "Vzz_axis": "along c", "isotope": "115In", "quadrupole_coupling_size_MHz": 526, "highest_NQR_line_MHz": 87.7}, "N": {"Vzz_1e21_V_per_m2": 0.16, "asymmetry": 0.0, "isotope": "14N", "quadrupole_coupling_size_MHz": 0.08, "highest_NQR_line_MHz": 0.06}, "S": {"Vzz_1e21_V_per_m2": 3.44, "asymmetry": 0.0, "isotope": "33S", "quadrupole_coupling_size_MHz": 5.78, "highest_NQR_line_MHz": 2.89}}}, "structure": {"cell": {"a": 3.317, "c": 13.254}, "sites": [["Sc", "2g", 0, 0, 0.3672], ["Sc", "2h", "1/3", "2/3", 0.1872], ["In", "1a", 0, 0, 0], ["N", "2i", "2/3", "1/3", 0.2774], ["S", "1d", "1/3", "2/3", 0.5]], "relaxed_in": "r²SCAN", "starting_structure": "a calculated one from the Open Quantum Materials Database"}, "ground_state": {"method": "r²SCAN", "program": "dft", "energy_above_hull_meV_per_atom": 40, "magnetic_order": "none"}, "notes_on_the_results": {"notes": ["By Löwdin's projections, In's p orbital along the axis of Vzz holds 1.16 electrons, and the two across it 0.64 each on average. These counts move charge from anions to cations, so they compare only between sites with like neighbours, and to about 0.03 electron. In our tests such counts followed large changes of a gradient, but not always those of about 10%.", "At Sc1, Sc2, N and S, a coarser mesh of k-points may change the gradient by up to a quarter, or by 0.04 × 10²¹ V/m² where it is small."]}, "run_times": {"this_property": ["r²SCAN single point with electric field gradients (8 atoms, 4,375 k-points): 20 s on 16 vCPUs (Intel Xeon).", "r²SCAN single point with electric field gradients (8 atoms, 1,805 k-points): 23 s on 4 vCPUs (AMD EPYC).", "r²SCAN single point (8 atoms, 900 k-points): 21 s on 4 vCPUs (AMD EPYC).", "Together these used 8.3 vCPU-minutes."]}}